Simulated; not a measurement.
{"title": "On amorphous Al₂O₃ with 7.2 F per nm², one Al atom takes 2 NMe₂ in exchange for the surface's halide", "sort": "ligand exchange", "process": "A model of a step in thermal atomic layer etching. Materials and reagents are varied systematically, so this pair needn't be a known or workable etch.", "surface": "amorphous Al₂O₃ with 7.2 F per nm². The reacting atom is one of the top Al atoms, chosen for its bonds to F. It starts with 2 O and 2 F as neighbours, of which 1 F is terminal.", "notation": "Each energy is that of its equation's right side less the left, so it's negative where energy is released. What isn't in square brackets is a gas. NMe₂ is dimethylamide.", "series": [{"series": "On fluorides and fluorinated surfaces, a metal atom takes 2 NMe₂ in exchange for the surface's halide", "what_changes": "the surface", "here": "amorphous Al₂O₃ with 7.2 F per nm²"}, {"series": "On surfaces of Al₂O₃ that end in a halide, a metal atom takes 2 NMe₂ in exchange for the surface's halide", "what_changes": "the face or the site", "here": "amorphous Al₂O₃ with 7.2 F per nm²"}, {"series": "On amorphous Al₂O₃ with 7.2 F per nm², one Al atom takes 2 of an anionic ligand in exchange for the surface's halide", "what_changes": "the ligand", "here": "NMe₂"}, {"series": "On amorphous Al₂O₃ with 7.2 F per nm², one Al atom takes one NMe₂ after another", "what_changes": "their number", "here": 2}], "method": {"slab": "The slab was cut from a glass that the learned potential PET-MAD-S 1.6 quenched from the melt, and that r²SCAN+rVV10 relaxed to zero stress. Its lower part is held, and carries three split water molecules. That potential placed the water, and annealed the slab, and r²SCAN+rVV10 then chose among several forms. The top's F atoms took the places of the hydroxyls from four split water molecules. A search with that potential then led to a lower form of its top, which DFT confirmed and relaxed. For this record DFT relaxed all but the 52 held atoms of the slab's 103 (Al₃₆H₆O₅₃F₈), in a periodic cell of 10.36 by 10.70 Å at 90° (1.11 nm²) that is 30 Å high.", "dft": "Plane-wave PAW DFT in our DFT code, with a cutoff of 570 eV (around which the plane waves fade out), the Γ point alone, Gaussian smearing of 0.02 eV and a dipole correction. Each gas is one molecule in a box, at the same cutoff. Structures were converged on r²SCAN+rVV10's own forces, to 0.03 eV/Å unless a doubt says otherwise, by our optimiser, in which a learned potential only chooses the next point. Each energy is then a single point with a search for lower electronic states, magnetic ones included. The values in HSE06-D3(BJ), rev-vdW-DF2, RPBE and ωB97M-V are such single points on r²SCAN+rVV10's structures, and not those methods' own minima or saddles. RPBE has no dispersion term, so can put a state that dispersion binds, as it does a large adsorbed molecule, far too high.", "search": "Each changed surface was searched with the potential PET-MAD-S 1.6, learned from r²SCAN without spin, with D3(BJ) added, in 144 to 576 relaxations from random starts, short hot dynamics, ligands placed anew and hops of anions. Only forms in which every ligand is whole and bonded to the reacting atom, and no other metal atom has moved by over 1.6 Å, were counted. Those counts include a deeper search, from new starts and with more moves of anions, for the surface with 2 NMe₂ on its Al atom and 2 F fewer and the surface without its Al atom and 3 F. More starts were then made from these states' forms and their relatives' (with other ligands, or more or fewer, on this slab or a like one), and most were first relaxed and ranked with a second learned potential. Such a start led DFT to the given form of [the surface with 1 NMe₂ on its Al atom and 1 F fewer] and [the surface with 2 NMe₂ on its Al atom and 2 F fewer]. This record's counts and times leave out that ranking, and the starts that weren't kept. Molecules' shapes and spins were searched with the learned potential OrbMol-v2. DFT relaxed the lowest one or few of each, and its own lowest is given. A lower form may exist."}, "known_errors": ["This sort missed our check against the temperatures at which chlorosilanes and TiCl₄ begin to etch fluoride powders, which tests only an order. Over 17 cases, the energy of an atom's whole removal from one flat face in r²SCAN+rVV10 put 28 of 38 like pairs (74%) in the measured order, where the mark was 75% and chance gives 50%. Those cases rest on seven slabs, and no other ligand or sort of surface was tested.", "A search with twice the effort and another seed led DFT to a form of one of the changed surfaces over 0.1 eV lower in 11 of 46 repeated cases (by up to 1.33 eV). Those repeats were made without any deeper search. On halides, slabs with 1.5 to 2.1 times the atoms changed 12 cases' energies by 0.076 eV on average (2.1% of their mean size), and by at most 0.22. VASP, on the same structures and where it found the same total moments, changed 26 cases' energies by 0.035 eV on average (1.3% of their mean size), and by at most 0.18. A finer k-mesh changed 24 cases' energies by 0.007 eV on average (0.2% of their mean size), and by at most 0.08.", "With two or more ligands on the atom, one search alone can miss a far lower form. ", "Molecules and crystals passed our check of the changes between like cases, against measured or tabulated enthalpies, which include the vibrations that these energies lack. r²SCAN+rVV10's mean errors, with their shares of the enthalpies' mean size, were 0.17 eV (5%) for 19 sublimations of halides, 0.10 eV (9%) for 13 gaseous dimers and adducts, 0.31 eV (33%) for 9 gas reactions that each exchange two to four F for Cl (half of it from InF₃ alone) and 0.33 eV (35%) for 4 reactions that form gaseous acetylacetonates. In the first two groups its values mostly lie above the enthalpies. On r²SCAN+rVV10's structures the four shares were 4, 8, 50 and 52% in HSE06-D3(BJ); 11, 10, 39 and 46% in rev-vdW-DF2; 43, 42, 41 and 53% in RPBE; 4, 5, 35 and 24% in ωB97M-V.", "Energies are electronic ones, extrapolated to no smearing, with no zero-point, thermal or entropy terms and no spin–orbit coupling. They hold for this slab and coverage, and the slab's size wasn't varied for this case.", "These are differences between minima. No barrier was calculated, nor any decomposition of the ligands, and each gas is the one written molecule, though some would condense or form larger ones."], "doubts": ["This is one patch of 1.1 nm² of one glass, whose sites differ from each other and from other patches'."], "values": [{"quantity": "energy to take up the last ligand from its acid", "definition": "[the surface with 1 NMe₂ on its Al atom and 1 F fewer] + HNMe₂ → [the surface with 2 NMe₂ on its Al atom and 2 F fewer] + HF", "eV": {"r²SCAN+rVV10": 1.07, "HSE06-D3(BJ)": 0.95, "rev-vdW-DF2": 1.01, "RPBE": 1.49, "ωB97M-V": 0.97}, "agreement": "The 4 methods with dispersion agree on the sign, and span 0.12 eV, or 11% of r²SCAN+rVV10's value. RPBE, without dispersion, has the same sign as r²SCAN+rVV10."}, {"quantity": "energy for the atom to leave with its ligands", "definition": "[the surface with 2 NMe₂ on its Al atom and 2 F fewer] → [the surface without its Al atom and 3 F] + AlF(NMe₂)₂", "eV": {"r²SCAN+rVV10": 3.68, "HSE06-D3(BJ)": 3.65, "rev-vdW-DF2": 3.32, "RPBE": 1.77, "ωB97M-V": 3.76}, "agreement": "The 4 methods with dispersion agree on the sign, and span 0.44 eV, or 12% of r²SCAN+rVV10's value. RPBE, without dispersion, has the same sign as r²SCAN+rVV10."}, {"quantity": "energy for the atom to leave as its plain halide", "definition": "[the starting surface] → [the surface without its Al atom and 3 F] + AlF₃", "eV": {"r²SCAN+rVV10": 3.32, "HSE06-D3(BJ)": 3.21, "rev-vdW-DF2": 2.76, "RPBE": 1.75, "ωB97M-V": 3.16}, "agreement": "The 4 methods with dispersion agree on the sign, and span 0.56 eV, or 17% of r²SCAN+rVV10's value. RPBE, without dispersion, has the same sign as r²SCAN+rVV10."}, {"quantity": "energy of the whole removal from this site", "definition": "[the starting surface] + 2 HNMe₂ → [the surface without its Al atom and 3 F] + AlF(NMe₂)₂ + 2 HF", "eV": {"r²SCAN+rVV10": 5.33, "HSE06-D3(BJ)": 5.09, "rev-vdW-DF2": 4.67, "RPBE": 3.86, "ωB97M-V": 5.11}, "agreement": "The 4 methods with dispersion agree on the sign, and span 0.66 eV, or 12% of r²SCAN+rVV10's value. RPBE, without dispersion, has the same sign as r²SCAN+rVV10."}, {"quantity": "dimerisation energy of the product", "definition": "2 AlF(NMe₂)₂ → (AlF(NMe₂)₂)₂", "eV": {"r²SCAN+rVV10": -2.74, "HSE06-D3(BJ)": -2.65, "rev-vdW-DF2": -2.45, "RPBE": -1.69, "ωB97M-V": -2.69}, "agreement": "The 4 methods with dispersion agree on the sign, and span 0.29 eV, or 11% of r²SCAN+rVV10's value. RPBE, without dispersion, has the same sign as r²SCAN+rVV10."}, {"quantity": "energy to take up the last ligand from another reagent", "definition": "[the surface with 1 NMe₂ on its Al atom and 1 F fewer] + Ga(NMe₂)₃ → [the surface with 2 NMe₂ on its Al atom and 2 F fewer] + GaF(NMe₂)₂", "eV": {"r²SCAN+rVV10": 0.33, "HSE06-D3(BJ)": 0.27, "rev-vdW-DF2": 0.31, "RPBE": 0.58, "ωB97M-V": 0.27}, "agreement": "The 4 methods with dispersion agree on the sign, and span 0.06 eV, or 18% of r²SCAN+rVV10's value. RPBE, without dispersion, has the same sign as r²SCAN+rVV10."}, {"quantity": "energy of the whole removal from this site by that reagent", "definition": "[the starting surface] + 2 Ga(NMe₂)₃ → [the surface without its Al atom and 3 F] + AlF(NMe₂)₂ + 2 GaF(NMe₂)₂", "eV": {"r²SCAN+rVV10": 3.86, "HSE06-D3(BJ)": 3.73, "rev-vdW-DF2": 3.29, "RPBE": 2.03, "ωB97M-V": 3.71}, "agreement": "The 4 methods with dispersion agree on the sign, and span 0.57 eV, or 15% of r²SCAN+rVV10's value. RPBE, without dispersion, has the same sign as r²SCAN+rVV10."}], "notes": ["With 1 NMe₂, the Al atom has moved 3.0 Å from its site.", "With 2 NMe₂, the Al atom has moved 2.9 Å from its site."], "states": {"about": "All of these are r²SCAN+rVV10's, unless a key names another method. An atom's number is its place in the cell, and a bonded neighbour is any atom within about 1.3 times the sum of the covalent radii. A slab's gap and edges are those of the whole thin slab at its k-points, surface states and underside included, so they aren't the material's own. Where a molecule has no bound empty level, its LUMO is a state of its box. The dipole is the whole cell's, and is positive where its positive end is on top. Numbers differ from state to state. Positions are those of the reacting atom, its ligands and their bonded neighbours, or of the atoms around a vacancy, with the vacuum along +z.", "each": [{"state": "the starting surface", "formula": "Al₃₆H₆O₅₃F₈", "bonded_neighbours_Å": {"Al84": "F101 1.64, F100 1.75, O86 1.78, O87 1.80"}, "bonds_that_tie_it_to_the_surface_Å": {"Al84": [1.75, 1.78, 1.8]}, "bader_charges_e": {"Al84": 2.6}, "gap_eV": {"r²SCAN+rVV10": 4.63, "HSE06-D3(BJ)": 5.66}, "band_edges_from_the_vacuum_eV": {"r²SCAN+rVV10": {"highest_filled": -8.27, "lowest_empty": -3.63}, "HSE06-D3(BJ)": {"highest_filled": -9.13, "lowest_empty": -3.47}}, "dipole_e_Å": -1.2, "positions_Å": "Al84 7.92 0.13 15.73; O86 7.71 1.89 15.75; O87 6.61 -0.63 14.77; F100 9.49 0.29 14.96; F101 8.12 -0.68 17.14"}, {"state": "the surface with 1 NMe₂ on its Al atom and 1 F fewer", "formula": "Al₃₆C₂H₁₂NO₅₃F₇", "other_starts_relaxed_by_dft_lie_higher_by_eV": [0.42, 0.42, 0.78, 0.8], "bonded_neighbours_Å": {"Al84": "F100 1.64, O87 1.78, O78 1.83, N103 1.90"}, "bonds_that_tie_it_to_the_surface_Å": {"Al84": [1.78, 1.83]}, "ligands'_bonds_to_metal_atoms_Å": ["NMe₂: N103–Al73 1.99, N103–Al84 1.90"], "rise_from_its_starting_place_Å": 0.38, "bader_charges_e": {"Al84": 2.57, "N103": -1.55, "sum over the ligands": -0.78}, "gap_eV": {"r²SCAN+rVV10": 4.58, "HSE06-D3(BJ)": 5.63}, "dipole_e_Å": -1.02}, {"state": "the surface with 2 NMe₂ on its Al atom and 2 F fewer", "formula": "Al₃₆C₄H₁₈N₂O₅₃F₆", "other_starts_relaxed_by_dft_lie_higher_by_eV": [0.62, 0.89, 0.98, 0.98], "bonded_neighbours_Å": {"Al84": "N111 1.77, N102 1.93, O87 1.81, O78 1.87"}, "bonds_that_tie_it_to_the_surface_Å": {"Al84": [1.81, 1.87]}, "ligands'_bonds_to_metal_atoms_Å": ["NMe₂: N102–Al73 2.00, N102–Al84 1.93", "NMe₂: N111–Al84 1.77"], "rise_from_its_starting_place_Å": 0.45, "bader_charges_e": {"Al84": 2.53, "N102": -1.54, "N111": -1.52, "sum over the ligands": -1.58}, "gap_eV": {"r²SCAN+rVV10": 2.3, "HSE06-D3(BJ)": 3.15}, "band_edges_from_the_vacuum_eV": {"r²SCAN+rVV10": {"highest_filled": -5.28, "lowest_empty": -2.98}, "HSE06-D3(BJ)": {"highest_filled": -5.94, "lowest_empty": -2.78}}, "dipole_e_Å": -0.77, "positions_Å": "Al73 2.95 -2.31 14.80; O78 6.27 -3.29 14.98; Al84 5.86 -1.91 16.18; O87 6.33 -0.87 14.78; N102 3.97 -2.07 16.51; C103 3.69 -3.24 17.42; C104 3.52 -0.83 17.23; H105 4.31 -4.10 17.17; H106 2.64 -3.53 17.36; H107 3.91 -2.96 18.45; H108 3.81 0.06 16.67; H109 2.43 -0.83 17.34; H110 3.97 -0.79 18.22; N111 6.88 -1.60 17.59; C112 8.29 -1.25 17.43; C113 6.61 -1.90 18.98; H114 8.53 -1.02 16.40; H115 8.94 -2.07 17.77; H116 8.54 -0.36 18.02; H117 5.56 -2.09 19.16; H118 7.16 -2.79 19.32; H119 6.91 -1.06 19.62"}, {"state": "HNMe₂", "formula": "C₂H₇N", "bonded_neighbours_Å": {"H1": "N2 1.01"}, "bader_charges_e": {"H1": 0.34, "N2": -1.03}}, {"state": "HF", "formula": "HF", "bonded_neighbours_Å": {"H1": "F2 0.92"}, "bader_charges_e": {"H1": 0.72, "F2": -0.72}}, {"state": "the surface without its Al atom and 3 F", "formula": "Al₃₅H₆O₅₃F₅", "other_starts_relaxed_by_dft_lie_higher_by_eV": [0.28, 0.71], "bonded_neighbours_Å": {"O84": "Al82 1.69, Al75 1.70", "Al82": "O74 1.68, O84 1.69, O53 1.78, O85 1.92", "Al72": "O74 1.68, O78 1.76, O70 1.80, O59 1.88", "O85": "Al60 1.76, Al51 1.79, Al82 1.92", "Al63": "O77 1.72, O52 1.79, O66 1.80, O48 1.81", "Al60": "O67 1.76, O85 1.76, O47 1.77, O48 1.79", "Al62": "O80 1.75, O67 1.79, O53 1.79, O69 1.83", "Al51": "O85 1.79, O38 1.80, O64 1.82, O59 1.85"}, "gap_eV": {"r²SCAN+rVV10": 4.07, "HSE06-D3(BJ)": 5.1}, "dipole_e_Å": -1.22, "positions_Å": "Al51 5.98 -0.50 11.75; Al60 8.16 1.92 12.06; Al62 6.11 3.45 13.72; Al63 11.06 1.40 13.57; Al72 7.09 -2.19 13.90; Al82 6.81 0.66 14.44; O84 8.17 1.27 15.23; O85 7.17 0.56 12.56"}, {"state": "AlF(NMe₂)₂", "formula": "AlC₄H₁₂N₂F", "bonded_neighbours_Å": {"Al1": "F2 1.65, N3 1.76, N12 1.76"}, "bader_charges_e": {"Al1": 2.5, "F2": -0.89, "N3": -1.53, "N12": -1.53}, "homo_lumo_gap_eV": {"r²SCAN+rVV10": 4.43, "HSE06-D3(BJ)": 5.03}, "positions_Å": "Al1 8.96 8.54 8.85; F2 7.75 7.78 9.67; N3 8.49 9.85 7.76; C4 9.37 10.85 7.19; C5 7.11 10.04 7.35; H6 9.02 11.86 7.44; H7 9.41 10.78 6.10; H8 10.39 10.75 7.58; H9 6.75 11.03 7.64; H10 6.47 9.29 7.81; H11 7.01 9.95 6.26; N12 10.61 7.98 9.15; C13 10.92 7.12 10.28; C14 11.77 8.26 8.35; H15 10.03 6.89 10.86; H16 11.65 7.59 10.95; H17 11.35 6.16 9.94; H18 12.25 7.33 8.01; H19 12.53 8.83 8.91; H20 11.51 8.83 7.46"}, {"state": "AlF₃", "formula": "AlF₃", "bonded_neighbours_Å": {"Al1": "F4 1.63, F3 1.63, F2 1.63"}, "bader_charges_e": {"Al1": 2.6, "F4": -0.87}}, {"state": "(AlF(NMe₂)₂)₂", "formula": "Al₂C₈H₂₄N₄F₂", "other_starts_relaxed_by_dft_lie_higher_by_eV": [0.06], "bonded_neighbours_Å": {"Al1": "F2 1.67, N3 1.78, N23 1.94, N12 1.94", "Al21": "F22 1.67, N32 1.78, N12 1.95, N23 1.95"}, "bader_charges_e": {"Al1": 2.53, "Al21": 2.53, "F22": -0.89, "N32": -1.5}}, {"state": "Ga(NMe₂)₃", "formula": "GaC₆H₁₈N₃", "bonded_neighbours_Å": {"Ga1": "N11 1.81, N20 1.81, N2 1.81"}, "bader_charges_e": {"Ga1": 1.65, "N20": -1.27}}, {"state": "GaF(NMe₂)₂", "formula": "GaC₄H₁₂N₂F", "bonded_neighbours_Å": {"Ga1": "F2 1.76, N3 1.79, N12 1.79"}, "bader_charges_e": {"Ga1": 1.75, "F2": -0.75, "N12": -1.28}}]}, "run_times": ["r²SCAN+rVV10 relaxation in our DFT code, with the learned potential PET-MAD choosing the steps, 17 runs (99 to 119 atoms): 34 to 185 s each on 16 vCPUs (AMD EPYC, AMD EPYC 9755, Intel Xeon, Intel Xeon 6975P-C).", "r²SCAN+rVV10 single point in our DFT code, with a search for lower electronic states, 17 runs (99 to 119 atoms): 38 to 143 s each on 16 vCPUs (AMD EPYC, AMD EPYC 9755, Intel Xeon).", "search for low forms with the learned potential PET-MAD and D3(BJ), 7 runs (99 to 119 atoms): 1,726 to 3,803 s each on 16 vCPUs (AMD EPYC).", "search for low forms with the learned potential PET-MAD and D3(BJ) (103 atoms): 2,153 s on 32 vCPUs (Intel Xeon).", "rev-vdW-DF2 single point in our DFT code, with a search for lower electronic states, 5 runs (99 to 119 atoms): 43 to 99 s each on 16 vCPUs (AMD EPYC, AMD EPYC 9755, Intel Xeon).", "RPBE single point in our DFT code, with a search for lower electronic states, 5 runs (99 to 119 atoms): 21 to 47 s each on 16 vCPUs (AMD EPYC, AMD EPYC 9755).", "HSE06-D3(BJ) single point in our DFT code, with a search for lower electronic states, 2 runs (99 to 103 atoms): 13 to 14 s each on one H200.", "ωB97M-V single point in our DFT code, with a search for lower electronic states, 2 runs (99 to 103 atoms): 22 to 26 s each on one H200.", "HSE06-D3(BJ) single point in our DFT code, with a search for lower electronic states, 2 runs (111 to 119 atoms): 22 s each on one H100.", "ωB97M-V single point in our DFT code, with a search for lower electronic states, 2 runs (111 to 119 atoms): 23 to 33 s each on one H100.", "search for a molecule's low forms with the learned potential OrbMol-v2, 7 runs (2 to 39 atoms): 16 to 147 s each on 8 vCPUs (AMD EPYC, Intel Xeon).", "r²SCAN+rVV10 relaxation of a molecule in our DFT code, with the learned potential OrbMol-v2 choosing the steps, 8 runs (2 to 40 atoms): 12 to 54 s each on 16 vCPUs (AMD EPYC).", "r²SCAN+rVV10 single point of a molecule in our DFT code, with a search for lower electronic states, 3 runs (2 to 10 atoms): 29 to 39 s each on 8 vCPUs (AMD EPYC).", "rev-vdW-DF2 single point of a molecule in our DFT code, with a search for lower electronic states, 4 runs (2 to 20 atoms): 18 to 30 s each on 8 vCPUs (AMD EPYC).", "RPBE single point of a molecule in our DFT code, with a search for lower electronic states, 4 runs (2 to 20 atoms): 9 to 17 s each on 8 vCPUs (AMD EPYC).", "HSE06-D3(BJ) single point of a molecule in our DFT code, with a search for lower electronic states, 3 runs (2 to 10 atoms): 19 to 29 s each on 8 vCPUs (AMD EPYC).", "ωB97M-V single point of a molecule in our DFT code, with a search for lower electronic states, 3 runs (2 to 10 atoms): 63 to 83 s each on 8 vCPUs (AMD EPYC).", "a run of our DFT code that needed more memory (20 atoms): 30 s on 8 vCPUs (AMD EPYC).", "r²SCAN+rVV10 single point of a molecule in our DFT code, with a search for lower electronic states, 5 runs (20 to 40 atoms): 36 to 97 s each on 16 vCPUs (AMD EPYC, Intel Xeon).", "HSE06-D3(BJ) single point of a molecule in our DFT code, with a search for lower electronic states (20 atoms): 99 s on 16 vCPUs (Intel Xeon).", "ωB97M-V single point of a molecule in our DFT code, with a search for lower electronic states, 3 runs (20 to 28 atoms): 17 to 29 s each on one H200.", "HSE06-D3(BJ) single point in our DFT code, with a search for lower electronic states (99 atoms): 328 s on 16 vCPUs (Intel Xeon).", "ωB97M-V single point in our DFT code, with a search for lower electronic states (99 atoms): 531 s on 16 vCPUs (Intel Xeon).", "rev-vdW-DF2 single point of a molecule in our DFT code, with a search for lower electronic states, 3 runs (20 to 40 atoms): 24 to 41 s each on 16 vCPUs (AMD EPYC).", "RPBE single point of a molecule in our DFT code, with a search for lower electronic states, 3 runs (20 to 40 atoms): 15 to 30 s each on 16 vCPUs (AMD EPYC).", "HSE06-D3(BJ) single point of a molecule in our DFT code, with a search for lower electronic states, 3 runs (20 to 40 atoms): 13 to 17 s each on one H200.", "a run of our DFT code that needed more memory (40 atoms): 242 s on 16 vCPUs (AMD EPYC 9755).", "ωB97M-V single point of a molecule in our DFT code, with a search for lower electronic states (40 atoms): 254 s on 32 vCPUs (Intel Xeon)."]}